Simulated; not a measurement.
{"subject": "A step of wet etching: the Si–N bond of Si(NH₂)₃–NHSiH₃, attacked in water by HF with acetic acid, with 3 further water molecules", "context": "The cluster is a free molecule that stands for one site of silicon nitride, with no lattice to hold it. The etchant is met in HF diluted with acetic acid. Clusters and etchants are crossed systematically, so this needn't be a workable etch, and one step's rate isn't a film's etch rate.", "cluster_smiles": "N[Si:1](N)(N)[NH:2][SiH3]", "etchant_smiles": "[FH:3].CC(O)=O", "numbered_atoms": "1 is the centre, 2 leaves it, and 3 or an atom like it attacks. Protons on N, O, S and halogens are free to move, so the names are of the starting forms.", "total_charge": 0, "method": {"search": "A learned potential (OrbMol-v2), with a correction for the solvent that we fitted to DFT, searched at random for the complexes, intermediates and saddles, with protons passing directly or by way of the other molecules. It kept only paths on which the named etchant breaks the named bond, though a water may bind the centre too, and which leave the cluster's other bonds whole. So an attack by another of the molecules, on another bond or on a capping group may be faster. Most of that search ran on a quicker network that we taught to copy the potential, which then refined the lowest. All structures are closed shells, so no path by way of radicals, or of the solid's own electrons and holes, was searched.", "structures_and_vibrations": "B3LYP-D4 in PySCF, in a C-PCM continuum of water with SMD's radii (but at least 2 Å for metals), then converged the lowest candidates, followed each saddle downhill to both its ends by relaxations in short steps, and gave the vibrations, by differences of its forces. Its basis is def2-SVP on H to F, and def2-TZVP on heavier atoms without the main groups' f functions, with diffuse functions on N, chalcogens and halogens. Every structure, vibration and energy here is from DFT or beyond. ", "energies": "Final energies are single points by PySCF, in the def2-TZVPD basis with density fitting, in SMD's continuum of water at 25 °C, with SMD18's radii for Br and I and at least 2 Å for each metal. Elements past Kr have def2's scalar-relativistic core potentials, and there is no other relativity, no spin–orbit coupling and no counterpoise correction. The second continuum is C-PCM, with 1.2 times the van der Waals radii (1.32 Å for H, and at least 2.4 Å for metals) and no surface tensions. The values in a vacuum are on the same structures. There most ions with two or more negative charges don't bind their last electrons, which only the basis holds in. CCSD(T) is a composite estimate of its basis limit in a vacuum, with ωB97M-V's solvation energy added: Hartree–Fock in quadruple zeta, MP2's correlation extrapolated from triple and quadruple zeta (both by PySCF), and Psi4's DLPNO-CCSD(T) less its local MP2 in triple zeta, with its normal cut-offs, but for a tight one on pairs and looser ones on triples. The bases are jun-cc-pV(n+d)Z for H, B to F and Al to Cl, cc-pwCVnZ for the d block, and aug-cc-pwCVnZ less its highest diffuse shell for the heavier p block, with core potentials from Cu on. The d block's outer cores and the heavier p block's d shells are correlated, and other cores are frozen. On 14 small reactions of ours, the local approximation was 0.014 eV (0.6% of their mean size) from canonical CCSD(T) on average, and at most 0.04 eV (3%), and bound every complex a little too weakly.", "charges_and_bond_orders": "Charges, Wiberg's bond orders (both in intrinsic atomic orbitals) and frontier levels are ωB97M-V's in SMD. Atoms are numbered by their lines in that point's own structure, and angles are in degrees.", "free_energies": "A free energy adds to each method's energy the zero-point and thermal terms of a rigid rotor and harmonic oscillator, with Grimme's free-rotor entropy for soft modes, at 1 mol/L. Each state is the lowest arrangement that was found for it, with no symmetry number or entropy of conformers, so values are for one bond. Changes of conformer and of hydrogen bonds, the moves of protons away from an intermediate's centre or within the reactants' and products' complexes, and a metal's uptake of water are all taken to be fast.", "barriers_and_rates": "The barrier is the largest rise in free energy along the path, from the separate reactants, their complex, or any intermediate that is reached before that rise's top. B3LYP-D4, with estimated thermal terms, judges which minima off the path are so reached. But where such a minimum seemed deep enough to raise the barrier, and its way in lay within about 30 kJ/mol of that top, ωB97M-V at 25 °C settles it for all methods. Every method's barrier is along the path that is lowest by ωB97M-V, which needn't be its own lowest. Rates are Eyring's, with no tunnelling or recrossing. The continuum is that of pure water at 25 °C at every temperature, which is a rough stand-in for a hot or concentrated bath, and its own entropy is counted in the energy. Bringing molecules together costs a gas's entropy here, so a barrier from the separate reactants probably grows too fast with temperature, by roughly 15 kJ/mol in 100 K, and these rates give no reliable activation energy."}, "known_errors": "These calculations missed their check against measurements, in every method. On 31 measured rates of molecules in water, ωB97M-V's barriers are 13 kJ/mol (17%) off on average, which is over a hundredfold in rate. It orders 49 of 53 clearly different pairs of molecules' rates rightly, but its differences are about as far off as the measured ones are large. Against 19 etch rates of Si, Ge and their compounds, each taken as one site's barrier, it's 27 kJ/mol (30%) off, and orders only 16 of 21 clear pairs rightly, so it doesn't predict selectivities. Its 22 activation energies are 30 kJ/mol (51%) too low on average. No molecule tested an oxidation, fluoride's attack on Si, or any bond of Si or Ge but Si–O, and nothing tested HfO₂, ZrO₂, a low-k film or any III–V compound but AlN. For Si–N bonds, ωB97M-V's barriers are 38 kJ/mol (40%) too low on average against six etch rates of silicon nitride, and they wrongly make it faster than silica in dilute HF. In our own tests, three new searches in place of the one, with an earlier and less thorough way of following them up, moved 102 barriers by 4 kJ/mol (6%) on average, 13 of them by over 10, and by at most 26. Converging and vibrating the structures again in a triple-zeta basis on every atom moved 21 smaller cases' barriers by 1.2 kJ/mol (1.4%) on average, and by at most 4. The forces leave out the grid's response. Adding it, on a finer grid, moved 34 structures' free energies by 0.3 kJ/mol on average (0.4% of a typical barrier), and by at most 3.", "separate_reactants": {"about": "The zero of every level is the cluster alone at 1 mol/L, and the etchant together with its waters at 1 mol/L, each in the continuum. That leaves out the coming together of C₂H₄O₂ and HF from a dilute bath, whose free energy is +5 kJ/mol by ωB97M-V at 1 mol/L, from three waters round each.", "cluster": {"centre": "Si2", "centre's_charge": 1.74, "centre's_neighbours": [{"atoms": "Si2–N5", "group": "NH(Si), which leaves", "length_ang": 1.733, "bond_order": 0.74, "charge": -1.2, "hydrogen_bonds_accepted": 0}, {"atoms": "Si2–N1", "group": "NH₂", "length_ang": 1.723, "bond_order": 0.79, "charge": -1.05, "hydrogen_bonds_accepted": 0, "angle_from_the_leaving_atom": 103}, {"atoms": "Si2–N3", "group": "NH₂", "length_ang": 1.719, "bond_order": 0.81, "charge": -1.06, "hydrogen_bonds_accepted": 0, "angle_from_the_leaving_atom": 121}, {"atoms": "Si2–N4", "group": "NH₂", "length_ang": 1.72, "bond_order": 0.81, "charge": -1.05, "hydrogen_bonds_accepted": 0, "angle_from_the_leaving_atom": 104}], "highest_filled_eV": -9.282, "lowest_empty_eV": 0.824}, "etchant_with_its_waters": {"molecules": "C₂H₄O₂ + HF + 3 H₂O", "highest_filled_eV": -10.749}}, "mechanism": "associative: the centre takes a new group, and the bond breaks afterwards", "lowest_path_found": [{"point": "the reactants' complex", "molecules": "Si₂H₁₁N₄⁺ + C₂H₄O₂ + F⁻ + 3 H₂O", "free_energy_at_25_C_kJ_per_mol": {"ωB97M-V": -13.1, "PBE0-D3(BJ)": -18.1, "r²SCAN-D4": -19.2, "LC-ωPBE-D3(BJ)": -21.0, "ωB97M-V in C-PCM": 0.6}, "energy_without_thermal_terms_by_ωB97M-V_kJ_per_mol": -75.1, "centre": "Si2", "centre's_charge": 1.77, "centre's_neighbours": [{"atoms": "Si2–N5", "group": "NH(Si), which leaves", "length_ang": 1.708, "bond_order": 0.8, "charge": -1.18, "hydrogen_bonds_accepted": 0}, {"atoms": "Si2–N1", "group": "NH₂", "length_ang": 1.696, "bond_order": 0.86, "charge": -1.05, "hydrogen_bonds_accepted": 0, "angle_from_the_leaving_atom": 119}, {"atoms": "Si2–N3", "group": "NH₂", "length_ang": 1.691, "bond_order": 0.88, "charge": -1.04, "hydrogen_bonds_accepted": 0, "angle_from_the_leaving_atom": 112}, {"atoms": "Si2–N4", "group": "NH₃", "length_ang": 1.83, "bond_order": 0.56, "charge": -0.82, "hydrogen_bonds_accepted": 0, "angle_from_the_leaving_atom": 101}]}, {"point": "saddle 1", "what": "Between the two ends of its descents, Si2–F7 forms.", "unstable_mode_per_cm": "92i", "that_mode_mostly_changes": ["Si2–F7"], "free_energy_at_25_C_kJ_per_mol": {"ωB97M-V": -1.7, "PBE0-D3(BJ)": 1.8, "r²SCAN-D4": -3.8, "LC-ωPBE-D3(BJ)": -2.9, "ωB97M-V in C-PCM": 14.1}, "energy_without_thermal_terms_by_ωB97M-V_kJ_per_mol": -69.3, "centre": "Si2", "centre's_charge": 1.76, "centre's_neighbours": [{"atoms": "Si2–N5", "group": "NH(Si), which leaves", "length_ang": 1.704, "bond_order": 0.83, "charge": -1.17, "hydrogen_bonds_accepted": 0}, {"atoms": "Si2–N1", "group": "NH₂", "length_ang": 1.743, "bond_order": 0.77, "charge": -1.01, "hydrogen_bonds_accepted": 1, "angle_from_the_leaving_atom": 103}, {"atoms": "Si2–N3", "group": "NH₃", "length_ang": 1.853, "bond_order": 0.54, "charge": -0.78, "hydrogen_bonds_accepted": 0, "angle_from_the_leaving_atom": 111}, {"atoms": "Si2–N4", "group": "NH₂", "length_ang": 1.715, "bond_order": 0.83, "charge": -1.01, "hydrogen_bonds_accepted": 1, "angle_from_the_leaving_atom": 127}, {"atoms": "Si2–F7", "group": "F", "length_ang": 2.387, "bond_order": 0.14, "charge": -0.65, "hydrogen_bonds_accepted": 2, "angle_from_the_leaving_atom": 79}]}, {"point": "intermediate 1", "what": "an adduct", "molecules": "Si₂H₁₁N₄F + C₂H₄O₂ + 3 H₂O", "free_energy_at_25_C_kJ_per_mol": {"ωB97M-V": -57.1, "PBE0-D3(BJ)": -56.3, "r²SCAN-D4": -61.9, "LC-ωPBE-D3(BJ)": -61.9, "ωB97M-V in C-PCM": -43.3}, "energy_without_thermal_terms_by_ωB97M-V_kJ_per_mol": -121.7, "centre": "Si2", "centre's_charge": 1.75, "centre's_neighbours": [{"atoms": "Si2–N5", "group": "NH(Si), which leaves", "length_ang": 1.76, "bond_order": 0.71, "charge": -1.16, "hydrogen_bonds_accepted": 1}, {"atoms": "Si2–N1", "group": "NH₂", "length_ang": 1.715, "bond_order": 0.83, "charge": -1.04, "hydrogen_bonds_accepted": 0, "angle_from_the_leaving_atom": 123}, {"atoms": "Si2–N3", "group": "NH₂", "length_ang": 1.778, "bond_order": 0.68, "charge": -0.96, "hydrogen_bonds_accepted": 1, "angle_from_the_leaving_atom": 118}, {"atoms": "Si2–N4", "group": "NH₃", "length_ang": 1.965, "bond_order": 0.45, "charge": -0.78, "hydrogen_bonds_accepted": 0, "angle_from_the_leaving_atom": 91}, {"atoms": "Si2–F7", "group": "F", "length_ang": 1.751, "bond_order": 0.44, "charge": -0.62, "hydrogen_bonds_accepted": 1, "angle_from_the_leaving_atom": 90}]}, {"point": "saddle 2", "what": "Between the two ends of its descents, H32 moves from O10 to N5.", "unstable_mode_per_cm": "1025i", "that_mode_mostly_changes": ["N5–H32", "O10–H32"], "free_energy_at_25_C_kJ_per_mol": {"ωB97M-V": -38.6, "PBE0-D3(BJ)": -41.1, "r²SCAN-D4": -47.5, "LC-ωPBE-D3(BJ)": -44.2, "ωB97M-V in C-PCM": -25.4}, "energy_without_thermal_terms_by_ωB97M-V_kJ_per_mol": -100.9, "centre": "Si2", "centre's_charge": 1.76, "centre's_neighbours": [{"atoms": "Si2–N5", "group": "NH(Si), which leaves", "length_ang": 1.819, "bond_order": 0.6, "charge": -1.07, "hydrogen_bonds_accepted": 1}, {"atoms": "Si2–N1", "group": "NH₂", "length_ang": 1.711, "bond_order": 0.84, "charge": -1.03, "hydrogen_bonds_accepted": 0, "angle_from_the_leaving_atom": 119}, {"atoms": "Si2–N3", "group": "NH₂", "length_ang": 1.75, "bond_order": 0.75, "charge": -1.0, "hydrogen_bonds_accepted": 1, "angle_from_the_leaving_atom": 114}, {"atoms": "Si2–N4", "group": "NH₃", "length_ang": 1.981, "bond_order": 0.44, "charge": -0.78, "hydrogen_bonds_accepted": 0, "angle_from_the_leaving_atom": 88}, {"atoms": "Si2–F7", "group": "F", "length_ang": 1.721, "bond_order": 0.47, "charge": -0.64, "hydrogen_bonds_accepted": 0, "angle_from_the_leaving_atom": 89}], "other_changing_bonds": [{"atoms": "N5–H32", "length_ang": 1.317, "bond_order": 0.4}, {"atoms": "O10–H32", "length_ang": 1.207, "bond_order": 0.43}]}, {"point": "intermediate 2", "what": "an adduct", "molecules": "Si₂H₁₂N₄F⁺ + C₂H₃O₂⁻ + 3 H₂O", "free_energy_at_25_C_kJ_per_mol": {"ωB97M-V": -48.6, "PBE0-D3(BJ)": -49.4, "r²SCAN-D4": -54.0, "LC-ωPBE-D3(BJ)": -51.7, "ωB97M-V in C-PCM": -33.9}, "energy_without_thermal_terms_by_ωB97M-V_kJ_per_mol": -126.8, "centre": "Si2", "centre's_charge": 1.78, "centre's_neighbours": [{"atoms": "Si2–N5", "group": "NH₂(Si), which leaves", "length_ang": 1.865, "bond_order": 0.52, "charge": -0.97, "hydrogen_bonds_accepted": 0}, {"atoms": "Si2–N1", "group": "NH₂", "length_ang": 1.707, "bond_order": 0.84, "charge": -1.03, "hydrogen_bonds_accepted": 0, "angle_from_the_leaving_atom": 115}, {"atoms": "Si2–N3", "group": "NH₂", "length_ang": 1.73, "bond_order": 0.8, "charge": -1.0, "hydrogen_bonds_accepted": 1, "angle_from_the_leaving_atom": 112}, {"atoms": "Si2–N4", "group": "NH₃", "length_ang": 1.99, "bond_order": 0.43, "charge": -0.78, "hydrogen_bonds_accepted": 0, "angle_from_the_leaving_atom": 88}, {"atoms": "Si2–F7", "group": "F", "length_ang": 1.698, "bond_order": 0.5, "charge": -0.65, "hydrogen_bonds_accepted": 0, "angle_from_the_leaving_atom": 89}], "imaginary_modes_counted_as_real_per_cm": ["13i"]}, {"point": "saddle 3", "what": "Between the two ends of its descents, Si2–N5 breaks.", "unstable_mode_per_cm": "79i", "that_mode_mostly_changes": ["Si2–N5"], "free_energy_at_25_C_kJ_per_mol": {"ωB97M-V": -27.2, "PBE0-D3(BJ)": -25.1, "r²SCAN-D4": -30.6, "LC-ωPBE-D3(BJ)": -26.5, "ωB97M-V in C-PCM": -12.2}, "energy_without_thermal_terms_by_ωB97M-V_kJ_per_mol": -84.0, "centre": "Si2", "centre's_charge": 1.88, "centre's_neighbours": [{"atoms": "Si2–N5", "group": "NH₂(Si), which leaves", "length_ang": 3.171, "bond_order": 0.04, "charge": -1.03, "hydrogen_bonds_accepted": 0}, {"atoms": "Si2–N1", "group": "NH₂", "length_ang": 1.681, "bond_order": 0.89, "charge": -1.05, "hydrogen_bonds_accepted": 0, "angle_from_the_leaving_atom": 78}, {"atoms": "Si2–N3", "group": "NH₂", "length_ang": 1.68, "bond_order": 0.88, "charge": -1.04, "hydrogen_bonds_accepted": 0, "angle_from_the_leaving_atom": 76}, {"atoms": "Si2–N4", "group": "NH₃", "length_ang": 1.816, "bond_order": 0.58, "charge": -0.82, "hydrogen_bonds_accepted": 0, "angle_from_the_leaving_atom": 73}, {"atoms": "Si2–F7", "group": "F", "length_ang": 1.623, "bond_order": 0.61, "charge": -0.59, "hydrogen_bonds_accepted": 0, "angle_from_the_leaving_atom": 171}]}, {"point": "the products' complex", "molecules": "SiH₉N₃OF⁺ + C₂H₃O₂⁻ + SiH₅N + 2 H₂O", "free_energy_at_25_C_kJ_per_mol": {"ωB97M-V": -95.1, "PBE0-D3(BJ)": -97.6, "r²SCAN-D4": -103.4, "LC-ωPBE-D3(BJ)": -97.8, "ωB97M-V in C-PCM": -85.3}, "energy_without_thermal_terms_by_ωB97M-V_kJ_per_mol": -170.8, "centre": "Si2", "centre's_charge": 1.85, "centre's_neighbours": [{"atoms": "Si2–N5", "group": "NH₂(Si), which leaves", "length_ang": 3.957, "bond_order": 0, "charge": -1.02, "hydrogen_bonds_accepted": 1}, {"atoms": "Si2–N1", "group": "NH₃", "length_ang": 1.844, "bond_order": 0.55, "charge": -0.81, "hydrogen_bonds_accepted": 0}, {"atoms": "Si2–N3", "group": "NH₃", "length_ang": 1.949, "bond_order": 0.45, "charge": -0.78, "hydrogen_bonds_accepted": 0}, {"atoms": "Si2–N4", "group": "NH₂", "length_ang": 1.718, "bond_order": 0.82, "charge": -1.02, "hydrogen_bonds_accepted": 1}, {"atoms": "Si2–F7", "group": "F", "length_ang": 1.701, "bond_order": 0.51, "charge": -0.65, "hydrogen_bonds_accepted": 0}, {"atoms": "Si2–O14", "group": "OH", "length_ang": 1.666, "bond_order": 0.74, "charge": -0.91, "hydrogen_bonds_accepted": 0}]}], "another_path": {"mechanism": "associative: the centre takes a new group, and the bond breaks afterwards", "points": ["the reactants' complex", {"point": "saddle 4", "what": "Between the two ends of its descents, Si2–F7 forms.", "unstable_mode_per_cm": "82i", "that_mode_mostly_changes": ["Si2–F7"], "free_energy_at_25_C_kJ_per_mol": {"ωB97M-V": 10.9, "PBE0-D3(BJ)": 10.1, "r²SCAN-D4": 4.2, "LC-ωPBE-D3(BJ)": 6.3, "ωB97M-V in C-PCM": 32.2}, "energy_without_thermal_terms_by_ωB97M-V_kJ_per_mol": -59.6, "centre": "Si2", "centre's_charge": 1.79, "centre's_neighbours": [{"atoms": "Si2–N5", "group": "NH(Si), which leaves", "length_ang": 1.683, "bond_order": 0.9, "charge": -1.16, "hydrogen_bonds_accepted": 0}, {"atoms": "Si2–N1", "group": "NH₂", "length_ang": 1.699, "bond_order": 0.86, "charge": -1.05, "hydrogen_bonds_accepted": 0, "angle_from_the_leaving_atom": 108}, {"atoms": "Si2–N3", "group": "NH₃", "length_ang": 1.825, "bond_order": 0.58, "charge": -0.8, "hydrogen_bonds_accepted": 0, "angle_from_the_leaving_atom": 116}, {"atoms": "Si2–N4", "group": "NH₃", "length_ang": 1.811, "bond_order": 0.6, "charge": -0.8, "hydrogen_bonds_accepted": 0, "angle_from_the_leaving_atom": 119}, {"atoms": "Si2–F7", "group": "F", "length_ang": 2.493, "bond_order": 0.11, "charge": -0.69, "hydrogen_bonds_accepted": 2, "angle_from_the_leaving_atom": 75}]}, {"point": "intermediate 3", "what": "an adduct", "molecules": "Si₂H₁₂N₄F⁺ + C₂H₃O₂⁻ + 3 H₂O", "free_energy_at_25_C_kJ_per_mol": {"ωB97M-V": -79.1, "PBE0-D3(BJ)": -77.7, "r²SCAN-D4": -83.9, "LC-ωPBE-D3(BJ)": -81.4, "ωB97M-V in C-PCM": -65.9}, "energy_without_thermal_terms_by_ωB97M-V_kJ_per_mol": -161.6, "centre": "Si2", "centre's_charge": 1.78, "centre's_neighbours": [{"atoms": "Si2–N5", "group": "NH(Si), which leaves", "length_ang": 1.725, "bond_order": 0.78, "charge": -1.18, "hydrogen_bonds_accepted": 0}, {"atoms": "Si2–N1", "group": "NH₃", "length_ang": 1.973, "bond_order": 0.45, "charge": -0.78, "hydrogen_bonds_accepted": 0, "angle_from_the_leaving_atom": 90}, {"atoms": "Si2–N3", "group": "NH₂", "length_ang": 1.704, "bond_order": 0.86, "charge": -1.03, "hydrogen_bonds_accepted": 0, "angle_from_the_leaving_atom": 130}, {"atoms": "Si2–N4", "group": "NH₃", "length_ang": 1.868, "bond_order": 0.52, "charge": -0.79, "hydrogen_bonds_accepted": 0, "angle_from_the_leaving_atom": 114}, {"atoms": "Si2–F7", "group": "F", "length_ang": 1.71, "bond_order": 0.48, "charge": -0.64, "hydrogen_bonds_accepted": 0, "angle_from_the_leaving_atom": 91}]}, {"point": "saddle 5", "what": "Between the two ends of its descents, Si2–O14 forms.", "unstable_mode_per_cm": "89i", "that_mode_mostly_changes": ["Si2–O14"], "free_energy_at_25_C_kJ_per_mol": {"ωB97M-V": -28.4, "PBE0-D3(BJ)": -25.5, "r²SCAN-D4": -33.9, "LC-ωPBE-D3(BJ)": -29.8, "ωB97M-V in C-PCM": -9.7}, "energy_without_thermal_terms_by_ωB97M-V_kJ_per_mol": -116.0, "centre": "Si2", "centre's_charge": 1.76, "centre's_neighbours": [{"atoms": "Si2–N5", "group": "NH(Si), which leaves", "length_ang": 1.761, "bond_order": 0.73, "charge": -1.18, "hydrogen_bonds_accepted": 0}, {"atoms": "Si2–N1", "group": "NH₃", "length_ang": 1.922, "bond_order": 0.51, "charge": -0.76, "hydrogen_bonds_accepted": 0, "angle_from_the_leaving_atom": 157}, {"atoms": "Si2–N3", "group": "NH₃", "length_ang": 1.944, "bond_order": 0.47, "charge": -0.75, "hydrogen_bonds_accepted": 0, "angle_from_the_leaving_atom": 91}, {"atoms": "Si2–N4", "group": "NH₂", "length_ang": 1.778, "bond_order": 0.69, "charge": -1.01, "hydrogen_bonds_accepted": 1, "angle_from_the_leaving_atom": 108}, {"atoms": "Si2–F7", "group": "F", "length_ang": 1.695, "bond_order": 0.51, "charge": -0.62, "hydrogen_bonds_accepted": 0, "angle_from_the_leaving_atom": 91}, {"atoms": "Si2–O14", "group": "OH₂", "length_ang": 2.341, "bond_order": 0.2, "charge": -0.76, "hydrogen_bonds_accepted": 0, "angle_from_the_leaving_atom": 83}]}, {"point": "intermediate 4", "what": "an adduct", "molecules": "Si₂H₁₄N₄OF⁺ + C₂H₃O₂⁻ + 2 H₂O", "free_energy_at_25_C_kJ_per_mol": {"ωB97M-V": -41.2, "PBE0-D3(BJ)": -42.6, "r²SCAN-D4": -51.7, "LC-ωPBE-D3(BJ)": -48.2, "ωB97M-V in C-PCM": -30.5}, "energy_without_thermal_terms_by_ωB97M-V_kJ_per_mol": -118.8, "centre": "Si2", "centre's_charge": 1.75, "centre's_neighbours": [{"atoms": "Si2–N5", "group": "NH(Si), which leaves", "length_ang": 1.79, "bond_order": 0.65, "charge": -1.2, "hydrogen_bonds_accepted": 0}, {"atoms": "Si2–N1", "group": "NH₃", "length_ang": 1.947, "bond_order": 0.47, "charge": -0.76, "hydrogen_bonds_accepted": 0, "angle_from_the_leaving_atom": 93}, {"atoms": "Si2–N3", "group": "NH₃", "length_ang": 1.948, "bond_order": 0.46, "charge": -0.75, "hydrogen_bonds_accepted": 0, "angle_from_the_leaving_atom": 94}, {"atoms": "Si2–N4", "group": "NH₂", "length_ang": 1.813, "bond_order": 0.65, "charge": -0.98, "hydrogen_bonds_accepted": 1, "angle_from_the_leaving_atom": 98}, {"atoms": "Si2–F7", "group": "F", "length_ang": 1.726, "bond_order": 0.48, "charge": -0.65, "hydrogen_bonds_accepted": 0, "angle_from_the_leaving_atom": 168}, {"atoms": "Si2–O14", "group": "OH₂", "length_ang": 1.906, "bond_order": 0.41, "charge": -0.73, "hydrogen_bonds_accepted": 0, "angle_from_the_leaving_atom": 86}]}, {"point": "saddle 6", "what": "Between the two ends of its descents, H20 moves from O14 to O11.", "unstable_mode_per_cm": "720i", "that_mode_mostly_changes": ["O14–H20", "O11–H20"], "free_energy_at_25_C_kJ_per_mol": {"ωB97M-V": -45.3, "PBE0-D3(BJ)": -44.3, "r²SCAN-D4": -55.7, "LC-ωPBE-D3(BJ)": -50.7, "ωB97M-V in C-PCM": -28.1}, "energy_without_thermal_terms_by_ωB97M-V_kJ_per_mol": -118.9, "note": "By ωB97M-V, with the thermal terms, it lies under a neighbouring minimum, and so is no barrier from that side.", "centre": "Si2", "centre's_charge": 1.75, "centre's_neighbours": [{"atoms": "Si2–N5", "group": "NH(Si), which leaves", "length_ang": 1.796, "bond_order": 0.66, "charge": -1.19, "hydrogen_bonds_accepted": 0}, {"atoms": "Si2–N1", "group": "NH₃", "length_ang": 1.969, "bond_order": 0.45, "charge": -0.76, "hydrogen_bonds_accepted": 0, "angle_from_the_leaving_atom": 173}, {"atoms": "Si2–N3", "group": "NH₃", "length_ang": 1.983, "bond_order": 0.43, "charge": -0.75, "hydrogen_bonds_accepted": 0, "angle_from_the_leaving_atom": 90}, {"atoms": "Si2–N4", "group": "NH₂", "length_ang": 1.821, "bond_order": 0.65, "charge": -1.0, "hydrogen_bonds_accepted": 1, "angle_from_the_leaving_atom": 99}, {"atoms": "Si2–F7", "group": "F", "length_ang": 1.715, "bond_order": 0.49, "charge": -0.64, "hydrogen_bonds_accepted": 0, "angle_from_the_leaving_atom": 92}, {"atoms": "Si2–O14", "group": "OH", "length_ang": 1.871, "bond_order": 0.45, "charge": -0.79, "hydrogen_bonds_accepted": 1, "angle_from_the_leaving_atom": 92}], "other_changing_bonds": [{"atoms": "O11–H20", "length_ang": 1.207, "bond_order": 0.42}, {"atoms": "O14–H20", "length_ang": 1.215, "bond_order": 0.41}], "other_imaginary_modes_counted_as_real_per_cm": ["38i"]}, {"point": "intermediate 5", "what": "an adduct", "molecules": "Si₂H₁₃N₄OF + C₂H₄O₂ + 2 H₂O", "free_energy_at_25_C_kJ_per_mol": {"ωB97M-V": -55.5, "PBE0-D3(BJ)": -52.3, "r²SCAN-D4": -60.1, "LC-ωPBE-D3(BJ)": -60.2, "ωB97M-V in C-PCM": -45.0}, "energy_without_thermal_terms_by_ωB97M-V_kJ_per_mol": -132.9, "centre": "Si2", "centre's_charge": 1.75, "centre's_neighbours": [{"atoms": "Si2–N5", "group": "NH(Si), which leaves", "length_ang": 1.793, "bond_order": 0.65, "charge": -1.19, "hydrogen_bonds_accepted": 0}, {"atoms": "Si2–N1", "group": "NH₃", "length_ang": 1.978, "bond_order": 0.43, "charge": -0.75, "hydrogen_bonds_accepted": 0, "angle_from_the_leaving_atom": 93}, {"atoms": "Si2–N3", "group": "NH₃", "length_ang": 1.986, "bond_order": 0.43, "charge": -0.75, "hydrogen_bonds_accepted": 0, "angle_from_the_leaving_atom": 93}, {"atoms": "Si2–N4", "group": "NH₂", "length_ang": 1.825, "bond_order": 0.64, "charge": -0.99, "hydrogen_bonds_accepted": 1, "angle_from_the_leaving_atom": 94}, {"atoms": "Si2–F7", "group": "F", "length_ang": 1.743, "bond_order": 0.47, "charge": -0.66, "hydrogen_bonds_accepted": 0, "angle_from_the_leaving_atom": 176}, {"atoms": "Si2–O14", "group": "OH", "length_ang": 1.808, "bond_order": 0.52, "charge": -0.83, "hydrogen_bonds_accepted": 2, "angle_from_the_leaving_atom": 89}]}, {"point": "saddle 7", "what": "Between the two ends of its descents, H17 moves from O12 to N3 and H29 moves from O10 to O12.", "unstable_mode_per_cm": "611i", "that_mode_mostly_changes": ["N3–H17", "O12–H17"], "free_energy_at_25_C_kJ_per_mol": {"ωB97M-V": -53.4, "PBE0-D3(BJ)": -53.4, "r²SCAN-D4": -68.7, "LC-ωPBE-D3(BJ)": -59.6, "ωB97M-V in C-PCM": -40.7}, "energy_without_thermal_terms_by_ωB97M-V_kJ_per_mol": -122.4, "centre": "Si2", "centre's_charge": 1.76, "centre's_neighbours": [{"atoms": "Si2–N5", "group": "NH(Si), which leaves", "length_ang": 1.794, "bond_order": 0.65, "charge": -1.19, "hydrogen_bonds_accepted": 0}, {"atoms": "Si2–N1", "group": "NH₃", "length_ang": 2.013, "bond_order": 0.42, "charge": -0.75, "hydrogen_bonds_accepted": 0, "angle_from_the_leaving_atom": 172}, {"atoms": "Si2–N3", "group": "NH₂", "length_ang": 1.857, "bond_order": 0.58, "charge": -0.92, "hydrogen_bonds_accepted": 1, "angle_from_the_leaving_atom": 99}, {"atoms": "Si2–N4", "group": "NH₃", "length_ang": 2.004, "bond_order": 0.42, "charge": -0.75, "hydrogen_bonds_accepted": 0, "angle_from_the_leaving_atom": 90}, {"atoms": "Si2–F7", "group": "F", "length_ang": 1.732, "bond_order": 0.47, "charge": -0.65, "hydrogen_bonds_accepted": 0, "angle_from_the_leaving_atom": 90}, {"atoms": "Si2–O14", "group": "OH", "length_ang": 1.748, "bond_order": 0.58, "charge": -0.9, "hydrogen_bonds_accepted": 1, "angle_from_the_leaving_atom": 95}], "other_changing_bonds": [{"atoms": "N3–H17", "length_ang": 1.393, "bond_order": 0.36}, {"atoms": "O10–H29", "length_ang": 1.068, "bond_order": 0.58}, {"atoms": "O12–H17", "length_ang": 1.142, "bond_order": 0.51}, {"atoms": "O12–H29", "length_ang": 1.428, "bond_order": 0.26}]}, {"point": "intermediate 6", "what": "an adduct", "molecules": "Si₂H₁₄N₄OF⁺ + C₂H₃O₂⁻ + 2 H₂O", "free_energy_at_25_C_kJ_per_mol": {"ωB97M-V": -112.2, "PBE0-D3(BJ)": -107.3, "r²SCAN-D4": -118.0, "LC-ωPBE-D3(BJ)": -116.2, "ωB97M-V in C-PCM": -96.2}, "energy_without_thermal_terms_by_ωB97M-V_kJ_per_mol": -200.9, "centre": "Si2", "centre's_charge": 1.77, "centre's_neighbours": [{"atoms": "Si2–N5", "group": "NH(Si), which leaves", "length_ang": 1.777, "bond_order": 0.67, "charge": -1.19, "hydrogen_bonds_accepted": 0}, {"atoms": "Si2–N1", "group": "NH₃", "length_ang": 1.989, "bond_order": 0.45, "charge": -0.76, "hydrogen_bonds_accepted": 0, "angle_from_the_leaving_atom": 173}, {"atoms": "Si2–N3", "group": "NH₃", "length_ang": 1.956, "bond_order": 0.46, "charge": -0.76, "hydrogen_bonds_accepted": 0, "angle_from_the_leaving_atom": 94}, {"atoms": "Si2–N4", "group": "NH₃", "length_ang": 1.976, "bond_order": 0.43, "charge": -0.75, "hydrogen_bonds_accepted": 0, "angle_from_the_leaving_atom": 92}, {"atoms": "Si2–F7", "group": "F", "length_ang": 1.739, "bond_order": 0.45, "charge": -0.62, "hydrogen_bonds_accepted": 1, "angle_from_the_leaving_atom": 90}, {"atoms": "Si2–O14", "group": "OH", "length_ang": 1.706, "bond_order": 0.65, "charge": -0.97, "hydrogen_bonds_accepted": 0, "angle_from_the_leaving_atom": 96}]}, {"point": "saddle 8", "what": "Between the two ends of its descents, H32 moves from O12 to N5.", "unstable_mode_per_cm": "571i", "that_mode_mostly_changes": ["O12–H32", "N5–H32"], "free_energy_at_25_C_kJ_per_mol": {"ωB97M-V": -67.2, "PBE0-D3(BJ)": -73.6, "r²SCAN-D4": -85.3, "LC-ωPBE-D3(BJ)": -80.4, "ωB97M-V in C-PCM": -47.8}, "energy_without_thermal_terms_by_ωB97M-V_kJ_per_mol": -150.1, "note": "By ωB97M-V, with the thermal terms, it lies under a neighbouring minimum, and so is no barrier from that side.", "centre": "Si2", "centre's_charge": 1.78, "centre's_neighbours": [{"atoms": "Si2–N5", "group": "NH₂(Si), which leaves", "length_ang": 1.888, "bond_order": 0.54, "charge": -1.01, "hydrogen_bonds_accepted": 0}, {"atoms": "Si2–N1", "group": "NH₃", "length_ang": 1.94, "bond_order": 0.48, "charge": -0.77, "hydrogen_bonds_accepted": 0, "angle_from_the_leaving_atom": 92}, {"atoms": "Si2–N3", "group": "NH₃", "length_ang": 1.969, "bond_order": 0.46, "charge": -0.75, "hydrogen_bonds_accepted": 0, "angle_from_the_leaving_atom": 175}, {"atoms": "Si2–N4", "group": "NH₃", "length_ang": 1.932, "bond_order": 0.48, "charge": -0.77, "hydrogen_bonds_accepted": 0, "angle_from_the_leaving_atom": 92}, {"atoms": "Si2–F7", "group": "F", "length_ang": 1.707, "bond_order": 0.49, "charge": -0.63, "hydrogen_bonds_accepted": 0, "angle_from_the_leaving_atom": 89}, {"atoms": "Si2–O14", "group": "OH", "length_ang": 1.7, "bond_order": 0.65, "charge": -0.98, "hydrogen_bonds_accepted": 0, "angle_from_the_leaving_atom": 95}], "other_changing_bonds": [{"atoms": "N5–H32", "length_ang": 1.191, "bond_order": 0.54}, {"atoms": "O12–H32", "length_ang": 1.348, "bond_order": 0.32}]}, {"point": "intermediate 7", "what": "an adduct", "molecules": "Si₂H₁₅N₄OF²⁺ + C₂H₃O₂⁻ + OH⁻ + H₂O", "free_energy_at_25_C_kJ_per_mol": {"ωB97M-V": -62.4, "PBE0-D3(BJ)": -65.8, "r²SCAN-D4": -78.1, "LC-ωPBE-D3(BJ)": -72.8, "ωB97M-V in C-PCM": -43.5}, "energy_without_thermal_terms_by_ωB97M-V_kJ_per_mol": -156.5, "centre": "Si2", "centre's_charge": 1.78, "centre's_neighbours": [{"atoms": "Si2–N5", "group": "NH₂(Si), which leaves", "length_ang": 1.918, "bond_order": 0.51, "charge": -0.97, "hydrogen_bonds_accepted": 0}, {"atoms": "Si2–N1", "group": "NH₃", "length_ang": 1.912, "bond_order": 0.51, "charge": -0.78, "hydrogen_bonds_accepted": 0, "angle_from_the_leaving_atom": 91}, {"atoms": "Si2–N3", "group": "NH₃", "length_ang": 1.941, "bond_order": 0.48, "charge": -0.76, "hydrogen_bonds_accepted": 0, "angle_from_the_leaving_atom": 90}, {"atoms": "Si2–N4", "group": "NH₃", "length_ang": 1.958, "bond_order": 0.46, "charge": -0.75, "hydrogen_bonds_accepted": 0, "angle_from_the_leaving_atom": 175}, {"atoms": "Si2–F7", "group": "F", "length_ang": 1.709, "bond_order": 0.49, "charge": -0.63, "hydrogen_bonds_accepted": 0, "angle_from_the_leaving_atom": 89}, {"atoms": "Si2–O14", "group": "OH", "length_ang": 1.695, "bond_order": 0.66, "charge": -0.94, "hydrogen_bonds_accepted": 1, "angle_from_the_leaving_atom": 95}], "imaginary_modes_counted_as_real_per_cm": ["27i"]}, {"point": "saddle 9", "what": "Between the two ends of its descents, H33 moves from N1 to O13.", "unstable_mode_per_cm": "960i", "that_mode_mostly_changes": ["O13–H33", "N1–H33"], "free_energy_at_25_C_kJ_per_mol": {"ωB97M-V": -64.6, "PBE0-D3(BJ)": -69.7, "r²SCAN-D4": -83.5, "LC-ωPBE-D3(BJ)": -75.3, "ωB97M-V in C-PCM": -48.4}, "energy_without_thermal_terms_by_ωB97M-V_kJ_per_mol": -149.7, "note": "By ωB97M-V, with the thermal terms, it lies under a neighbouring minimum, and so is no barrier from that side.", "centre": "Si2", "centre's_charge": 1.77, "centre's_neighbours": [{"atoms": "Si2–N5", "group": "NH₂(Si), which leaves", "length_ang": 1.949, "bond_order": 0.47, "charge": -0.95, "hydrogen_bonds_accepted": 0}, {"atoms": "Si2–N1", "group": "NH₃", "length_ang": 1.854, "bond_order": 0.58, "charge": -0.86, "hydrogen_bonds_accepted": 0, "angle_from_the_leaving_atom": 92}, {"atoms": "Si2–N3", "group": "NH₃", "length_ang": 1.962, "bond_order": 0.47, "charge": -0.76, "hydrogen_bonds_accepted": 0, "angle_from_the_leaving_atom": 88}, {"atoms": "Si2–N4", "group": "NH₃", "length_ang": 1.964, "bond_order": 0.46, "charge": -0.75, "hydrogen_bonds_accepted": 0, "angle_from_the_leaving_atom": 174}, {"atoms": "Si2–F7", "group": "F", "length_ang": 1.714, "bond_order": 0.48, "charge": -0.63, "hydrogen_bonds_accepted": 0, "angle_from_the_leaving_atom": 88}, {"atoms": "Si2–O14", "group": "OH", "length_ang": 1.702, "bond_order": 0.65, "charge": -0.94, "hydrogen_bonds_accepted": 1, "angle_from_the_leaving_atom": 94}], "other_changing_bonds": [{"atoms": "N1–H33", "length_ang": 1.251, "bond_order": 0.48}, {"atoms": "O13–H33", "length_ang": 1.266, "bond_order": 0.39}]}, {"point": "intermediate 8", "what": "an adduct", "molecules": "Si₂H₁₄N₄OF⁺ + C₂H₃O₂⁻ + 2 H₂O", "free_energy_at_25_C_kJ_per_mol": {"ωB97M-V": -79.2, "PBE0-D3(BJ)": -76.2, "r²SCAN-D4": -88.1, "LC-ωPBE-D3(BJ)": -84.6, "ωB97M-V in C-PCM": -61.2}, "energy_without_thermal_terms_by_ωB97M-V_kJ_per_mol": -173.1, "centre": "Si2", "centre's_charge": 1.77, "centre's_neighbours": [{"atoms": "Si2–N5", "group": "NH₂(Si), which leaves", "length_ang": 1.976, "bond_order": 0.45, "charge": -0.93, "hydrogen_bonds_accepted": 0}, {"atoms": "Si2–N1", "group": "NH₂", "length_ang": 1.799, "bond_order": 0.67, "charge": -0.99, "hydrogen_bonds_accepted": 1, "angle_from_the_leaving_atom": 94}, {"atoms": "Si2–N3", "group": "NH₃", "length_ang": 1.985, "bond_order": 0.45, "charge": -0.76, "hydrogen_bonds_accepted": 0, "angle_from_the_leaving_atom": 87}, {"atoms": "Si2–N4", "group": "NH₃", "length_ang": 1.979, "bond_order": 0.44, "charge": -0.75, "hydrogen_bonds_accepted": 0, "angle_from_the_leaving_atom": 173}, {"atoms": "Si2–F7", "group": "F", "length_ang": 1.718, "bond_order": 0.48, "charge": -0.63, "hydrogen_bonds_accepted": 0, "angle_from_the_leaving_atom": 88}, {"atoms": "Si2–O14", "group": "OH", "length_ang": 1.711, "bond_order": 0.64, "charge": -0.93, "hydrogen_bonds_accepted": 1, "angle_from_the_leaving_atom": 92}]}, {"point": "saddle 10", "what": "Between the two ends of its descents, Si2–N5 breaks.", "unstable_mode_per_cm": "96i", "that_mode_mostly_changes": ["Si2–N5"], "free_energy_at_25_C_kJ_per_mol": {"ωB97M-V": -59.5, "PBE0-D3(BJ)": -54.6, "r²SCAN-D4": -64.5, "LC-ωPBE-D3(BJ)": -58.2, "ωB97M-V in C-PCM": -44.3}, "energy_without_thermal_terms_by_ωB97M-V_kJ_per_mol": -146.3, "centre": "Si2", "centre's_charge": 1.82, "centre's_neighbours": [{"atoms": "Si2–N5", "group": "NH₂(Si), which leaves", "length_ang": 2.756, "bond_order": 0.12, "charge": -1.0, "hydrogen_bonds_accepted": 0}, {"atoms": "Si2–N1", "group": "NH₃", "length_ang": 1.912, "bond_order": 0.49, "charge": -0.78, "hydrogen_bonds_accepted": 0, "angle_from_the_leaving_atom": 84}, {"atoms": "Si2–N3", "group": "NH₃", "length_ang": 1.914, "bond_order": 0.51, "charge": -0.76, "hydrogen_bonds_accepted": 0, "angle_from_the_leaving_atom": 72}, {"atoms": "Si2–N4", "group": "NH₂", "length_ang": 1.756, "bond_order": 0.73, "charge": -1.02, "hydrogen_bonds_accepted": 1, "angle_from_the_leaving_atom": 171}, {"atoms": "Si2–F7", "group": "F", "length_ang": 1.686, "bond_order": 0.53, "charge": -0.63, "hydrogen_bonds_accepted": 0, "angle_from_the_leaving_atom": 84}, {"atoms": "Si2–O14", "group": "OH", "length_ang": 1.687, "bond_order": 0.7, "charge": -0.9, "hydrogen_bonds_accepted": 0, "angle_from_the_leaving_atom": 79}], "other_imaginary_modes_counted_as_real_per_cm": ["27i"]}, "the products' complex"]}, "net_reaction": {"about": "That bond's reaction with the neutral reagent, between separate molecules in the continuum with no explicit water, each at 1 mol/L but for water, which is pure. Against eight measured equilibria, ωB97M-V's net reactions are 28 kJ/mol (109%) too favourable for the four in which HF replaces a borate's OH, and 6 (47%) off on average for the rest. Against the NBS tables (Wagman et al., J. Phys. Chem. Ref. Data 11, Suppl. 2, 1982), ωB97M-V in SMD hydrates a lone HF 14 kJ/mol (43%) too weakly, and a water 4 kJ/mol (16%) too strongly, which by itself makes the side with HF too high.", "smiles": "F + N[Si](N)(N)N[SiH3] >> N[SiH3] + N[Si](N)(N)F", "free_energy_at_25_C_kJ_per_mol": {"ωB97M-V": -86.1, "PBE0-D3(BJ)": -81.1, "r²SCAN-D4": -89.2, "LC-ωPBE-D3(BJ)": -81.9, "CCSD(T)": -83.0, "ωB97M-V in C-PCM": -86.6}, "energy_without_thermal_terms_by_ωB97M-V_kJ_per_mol": -73.3}, "other_saddles_or_held_points": {"about": "These are the structures' own B3LYP-D4 energies, with no thermal terms, above the reactants' complex. None is on the paths above.", "list": [{"between": ["the products' complex", "an adduct"], "is_a_saddle": true, "energy_kJ_per_mol": 19.6, "changing_bonds_ang": ["Si–N 2.91"]}]}, "starts_in_the_search": 8505, "series": ["Si–NHSiH₃, with NH₂ or OH on the centre, in which what changes is the number of OH groups on the centre", "Si–NHSiH₃, with NH₂ or F on the centre, in which what changes is the number of F groups on the centre", "Si–NHSiH₃, with NH₂ or H on the centre, in which what changes is the number of H groups on the centre", "Si–NHSiH₃, with NH₂ or CH₃ on the centre, in which what changes is the number of CH₃ groups on the centre", "Si–NHSiH₃, with NH₂ or SiH₃ on the centre, in which what changes is the number of SiH₃ groups on the centre", "Si–NHSiH₃, with NH₂ or OSiH₃ on the centre, in which what changes is the number of OSiH₃ groups on the centre", "Si(NH₂)–NHSiH₃, with NH₂ or NHSiH₃ on the centre, in which what changes is the number of NHSiH₃ groups on the centre", "Si(NH₂)₃ bound to N, in which what changes is the group that leaves", "Si(NH₂)₃ bound to SiH₃ through a bridge, in which what changes is the bridge", "Si(NH₂)₃–NHSiH₃ with each etchant"], "structures_ang": {"the separate cluster": ["N -0.501 1.489 0.628", "Si 0.413 0.029 0.599", "N 2.025 0.571 0.354", "N 0.536 -1.035 1.945", "N -0.399 -0.903 -0.616", "Si -1.293 -0.331 -1.976", "H -0.137 2.301 1.121", "H -1.515 1.454 0.710", "H 2.795 -0.093 0.399", "H 2.219 1.297 -0.332", "H -0.263 -1.604 2.216", "H 1.068 -0.753 2.766", "H -0.229 -1.908 -0.598", "H -1.598 -1.494 -2.849", "H -0.539 0.672 -2.774", "H -2.581 0.309 -1.592"], "the reactants' complex": ["N -2.292 -1.608 -1.222", "Si -1.269 -1.350 0.106", "N -1.330 -2.725 1.088", "N -1.979 0.127 0.923", "N 0.337 -0.836 -0.163", "Si 1.561 -1.557 -1.150", "F -0.435 1.003 2.845", "C -0.586 1.660 -3.367", "C -0.584 1.979 -1.900", "O -1.608 1.989 -1.215", "O 0.611 2.215 -1.404", "O 1.495 -0.714 3.098", "O 0.971 2.396 1.135", "O 3.135 0.685 1.401", "H -2.492 -0.868 -1.891", "H -2.358 -2.527 -1.653", "H -2.192 -3.227 1.286", "H -0.604 -2.919 1.773", "H -2.942 -0.026 1.240", "H -1.990 0.926 0.263", "H 0.643 -0.019 0.369", "H 2.224 -0.540 -2.002", "H 2.617 -2.235 -0.352", "H 0.899 -2.571 -2.007", "H 0.378 1.922 1.782", "H -1.588 1.799 -3.791", "H 0.156 2.264 -3.906", "H -0.299 0.600 -3.476", "H -1.403 0.451 1.761", "H 1.213 -1.522 2.645", "H 0.716 -0.091 3.023", "H 1.824 1.905 1.206", "H 0.624 2.299 -0.380", "H 2.632 0.120 2.042", "H 3.911 0.996 1.890"], "saddle 1": ["N -2.129 2.233 0.834", "Si -0.817 1.094 0.692", "N -1.453 -0.135 -0.540", "N -0.837 0.356 2.240", "N 0.440 2.037 0.033", "Si 2.130 1.745 -0.225", "F 0.916 -0.532 0.470", "C 1.779 -2.528 -3.699", "C 1.193 -1.735 -2.568", "O 0.214 -0.997 -2.692", "O 1.821 -1.888 -1.421", "O -2.261 -2.105 1.635", "O 0.400 -2.960 1.480", "O -1.357 4.190 2.741", "H -3.004 1.872 1.216", "H -2.350 2.787 0.006", "H -2.268 0.231 -1.045", "H -1.771 -0.992 -0.054", "H -1.178 0.935 3.006", "H -0.018 -0.173 2.530", "H 0.178 3.017 -0.088", "H 2.680 3.082 -0.590", "H 2.868 1.295 0.980", "H 2.435 0.843 -1.358", "H 1.422 -1.301 -0.683", "H 2.803 -2.170 -3.895", "H 1.853 -3.588 -3.410", "H 1.170 -2.423 -4.604", "H -0.756 -0.426 -1.256", "H -1.963 -1.250 2.021", "H -1.414 -2.600 1.567", "H 0.625 -2.062 1.136", "H 0.656 -3.566 0.768", "H -0.389 4.207 2.702", "H -1.619 3.506 2.068"], "intermediate 1": ["N 1.243 -1.722 0.888", "Si 0.540 -0.173 0.672", "N 0.127 0.365 -0.972", "N -1.253 -0.971 0.768", "N 0.176 0.902 2.017", "Si 1.383 1.631 3.036", "F 2.126 0.553 0.532", "C -0.297 -3.689 -3.563", "C -0.466 -2.603 -2.535", "O 0.370 -1.600 -2.675", "O -1.315 -2.654 -1.641", "O -1.165 3.100 0.735", "O 2.531 3.059 -0.564", "O -3.145 1.239 0.163", "H -2.513 1.975 0.344", "H 2.248 -1.860 0.909", "H -0.832 0.688 -1.108", "H 0.742 1.087 -1.349", "H -1.423 -1.483 1.638", "H -2.004 -0.266 0.673", "H -0.684 0.695 2.525", "H 0.685 2.111 4.257", "H 2.026 2.798 2.384", "H 2.455 0.693 3.460", "H -0.612 2.393 1.151", "H 0.724 -4.095 -3.499", "H -0.417 -3.263 -4.571", "H -1.028 -4.491 -3.406", "H 0.726 -2.584 1.022", "H -0.678 3.354 -0.065", "H 2.417 2.178 -0.157", "H 0.240 -0.827 -1.950", "H 2.354 3.677 0.161", "H -1.373 -1.636 -0.015", "H -3.908 1.416 0.733"], "saddle 2": ["N 0.772 0.177 -2.267", "Si 1.069 -0.631 -0.788", "N 1.857 -2.181 -0.592", "N -0.663 -1.573 -0.981", "N 0.444 0.097 0.757", "Si 1.595 0.596 2.012", "F 2.553 0.208 -0.553", "C -1.663 4.045 -0.927", "C -0.610 3.092 -0.413", "O -1.082 1.995 0.117", "O 0.599 3.334 -0.501", "O 1.452 -3.297 1.940", "O -1.115 -2.356 1.867", "O -2.845 0.421 -1.311", "H -2.329 1.064 -0.775", "H 1.393 0.903 -2.610", "H 1.471 -2.983 -1.090", "H 2.868 -2.174 -0.722", "H -0.899 -2.121 -0.141", "H -1.455 -0.924 -1.131", "H -0.273 -0.496 1.194", "H 0.800 0.738 3.257", "H 2.196 1.901 1.676", "H 2.647 -0.419 2.240", "H 2.016 -2.849 2.588", "H -2.419 4.226 -0.149", "H -2.178 3.577 -1.781", "H -1.214 4.993 -1.247", "H -0.087 0.114 -2.803", "H 1.663 -2.860 1.065", "H -1.759 -2.998 2.200", "H -0.283 1.141 0.416", "H -0.227 -2.767 2.012", "H -0.662 -2.220 -1.776", "H -3.632 0.227 -0.780"], "intermediate 2": ["N -0.452 2.705 2.245", "Si -0.795 1.238 1.443", "N -2.262 0.517 0.876", "N -0.636 2.199 -0.293", "N 0.705 0.250 0.940", "Si 2.317 0.924 1.404", "F -0.849 0.372 2.903", "C -0.056 -0.392 -4.045", "C 0.256 -0.748 -2.604", "O 0.064 -1.943 -2.223", "O 0.662 0.173 -1.836", "O -1.635 -2.159 -0.037", "O 2.029 -2.913 -0.495", "O 0.361 -2.505 1.760", "H -0.472 2.765 3.259", "H -0.395 3.617 1.804", "H -1.859 -1.226 0.200", "H -2.894 0.144 1.584", "H -1.474 2.754 -0.493", "H 0.150 2.856 -0.320", "H 0.708 0.077 -0.102", "H 2.455 2.228 0.727", "H 3.330 -0.038 0.924", "H 2.350 1.050 2.873", "H -2.799 0.941 0.122", "H 0.082 -1.256 -4.710", "H -1.116 -0.089 -4.098", "H 0.555 0.455 -4.387", "H 1.337 -2.555 -1.097", "H -1.034 -2.084 -0.815", "H -0.459 -2.498 1.200", "H 1.602 -2.879 0.383", "H -0.488 1.559 -1.089", "H 0.614 -0.697 1.367", "H 0.099 -2.842 2.629"], "saddle 3": ["N 2.447 -0.553 2.300", "Si 1.373 0.717 2.060", "N 1.567 1.793 0.785", "N -0.292 0.014 2.248", "N 0.837 -1.066 -0.507", "Si 2.184 -1.115 -1.579", "F 1.409 1.697 3.353", "C -1.431 2.806 -1.307", "C -1.733 1.526 -0.555", "O -1.717 0.438 -1.220", "O -1.954 1.572 0.685", "O -0.544 0.355 -3.670", "O -0.827 -2.679 1.573", "O -2.734 -1.811 -0.149", "H 3.452 -0.388 2.274", "H 2.221 -1.489 1.972", "H 1.602 1.478 -0.180", "H 1.228 2.750 0.860", "H -0.622 0.099 3.218", "H -0.383 -1.002 2.003", "H 0.604 -1.922 -0.004", "H 1.979 -1.858 -2.855", "H 2.550 0.280 -1.936", "H 3.317 -1.757 -0.865", "H -0.993 0.531 1.651", "H -1.996 2.843 -2.250", "H -0.360 2.808 -1.567", "H -1.650 3.694 -0.700", "H -0.024 -0.613 -0.820", "H -0.441 -0.590 -3.854", "H -0.987 0.392 -2.784", "H -1.245 -3.142 2.315", "H -1.567 -2.452 0.950", "H -2.359 -0.970 -0.534", "H -2.908 -2.384 -0.911"], "the products' complex": ["N 0.887 0.903 -0.089", "Si 2.301 -0.145 -0.639", "N 1.085 -1.669 -0.602", "N 2.486 -0.330 -2.337", "N 0.556 0.808 2.782", "Si -0.665 1.928 3.304", "F 3.301 1.230 -0.594", "C -3.804 -0.047 -1.508", "C -2.549 -0.330 -0.702", "O -2.661 -0.773 0.475", "O -1.431 -0.092 -1.258", "O -0.064 0.733 -3.500", "O -0.555 -1.790 1.794", "O 3.118 -0.903 0.598", "H 1.571 -2.539 -0.838", "H -0.041 0.567 -0.441", "H 0.641 -1.815 0.326", "H 0.303 -1.564 -1.258", "H 3.226 0.187 -2.807", "H 3.883 -0.412 0.933", "H 0.264 -0.175 2.711", "H -0.086 3.293 3.255", "H -1.803 1.825 2.359", "H -1.186 1.695 4.680", "H 0.818 0.927 0.965", "H -3.868 1.037 -1.699", "H -4.711 -0.376 -0.985", "H -3.737 -0.546 -2.488", "H -0.679 0.466 -2.780", "H 0.813 0.443 -3.169", "H -1.337 -1.406 1.304", "H -0.860 -2.641 2.139", "H 1.001 1.875 -0.391", "H 1.459 0.858 3.257", "H 2.322 -1.223 -2.796"], "saddle 4": ["N -1.333 -1.445 2.354", "Si -1.385 -0.240 1.158", "N 0.283 0.495 1.080", "N -1.486 -1.246 -0.345", "N -2.646 0.809 1.536", "Si -3.419 2.116 0.672", "F -1.484 1.357 -0.754", "C 3.116 -2.850 -1.162", "C 1.860 -2.082 -0.813", "O 1.964 -0.817 -0.668", "O 0.768 -2.697 -0.684", "O 4.324 0.499 -0.955", "O 0.434 0.695 -2.528", "O 0.232 3.201 -0.075", "H -1.497 -1.218 3.332", "H -0.710 -2.247 2.266", "H 0.306 1.493 0.795", "H 0.916 -0.018 0.399", "H -2.259 -1.920 -0.293", "H -1.635 -0.649 -1.168", "H -3.138 0.545 2.392", "H -2.610 3.345 0.528", "H -4.536 2.478 1.595", "H -4.063 1.735 -0.605", "H 0.741 0.430 1.998", "H 3.518 -2.470 -2.115", "H 2.924 -3.927 -1.246", "H 3.883 -2.667 -0.392", "H 0.994 0.159 -1.931", "H 4.061 1.418 -1.112", "H 3.469 0.007 -0.860", "H -0.299 0.993 -1.943", "H -0.587 -1.814 -0.507", "H -0.190 3.866 0.490", "H -0.517 2.665 -0.440"], "intermediate 3": ["N 1.931 0.235 -0.143", "Si 0.704 1.548 -0.957", "N 1.947 2.054 -2.007", "N -0.294 0.083 -1.548", "N 0.265 2.115 0.612", "Si -0.987 3.250 0.985", "F -0.446 2.579 -1.691", "C -1.379 -0.103 3.012", "C -0.925 -0.784 1.736", "O 0.239 -1.286 1.708", "O -1.733 -0.833 0.757", "O -2.066 -3.078 -0.760", "O 0.640 -3.322 -0.078", "O 1.663 -1.959 -2.183", "H 2.349 -0.400 -0.833", "H 2.705 0.696 0.346", "H 1.805 2.804 -2.677", "H 2.913 1.746 -1.964", "H -0.959 0.356 -2.277", "H -0.852 -0.332 -0.769", "H 0.753 1.743 1.424", "H -1.004 3.400 2.463", "H -0.758 4.593 0.393", "H -2.332 2.791 0.554", "H -1.988 -2.268 -0.195", "H -1.732 -0.880 3.711", "H -2.207 0.594 2.824", "H -0.541 0.422 3.492", "H 1.450 -0.361 0.553", "H -2.702 -3.647 -0.302", "H -0.286 -3.454 -0.378", "H 0.546 -2.577 0.570", "H 1.646 -2.498 -2.988", "H 0.301 -0.678 -1.932", "H 1.333 -2.551 -1.455"], "saddle 5": ["N 0.493 1.002 1.254", "Si 1.514 -0.045 0.008", "N -0.122 -1.030 -0.359", "N 2.045 -1.252 1.200", "N 2.167 -0.510 -1.560", "Si 3.713 -0.091 -2.185", "F 2.761 1.080 0.238", "C -4.244 1.060 -0.610", "C -2.778 1.407 -0.435", "O -2.283 1.301 0.731", "O -2.108 1.758 -1.447", "O -2.200 -1.127 1.875", "O 0.189 -1.834 3.212", "O 0.521 1.662 -1.250", "H 0.102 -1.979 -0.675", "H 0.512 0.574 2.185", "H -0.683 -0.604 -1.104", "H -0.751 -1.142 0.452", "H 2.892 -0.974 1.697", "H -0.482 1.729 -1.309", "H 1.617 -1.121 -2.161", "H 3.863 1.355 -2.512", "H 4.830 -0.438 -1.265", "H 3.908 -0.853 -3.449", "H -0.512 1.149 1.012", "H -4.354 -0.033 -0.510", "H -4.623 1.365 -1.594", "H -4.845 1.524 0.187", "H -2.941 -1.686 1.599", "H -2.384 -0.226 1.506", "H -0.665 -1.614 2.789", "H 0.866 -1.652 2.499", "H 0.907 1.933 1.351", "H 0.826 1.472 -2.150", "H 2.249 -2.161 0.780"], "intermediate 4": ["N 1.729 -0.335 -0.238", "Si 0.006 0.571 -0.222", "N -1.597 1.672 -0.090", "N -0.001 0.759 -2.025", "N -0.905 -0.967 -0.127", "Si -1.412 -1.987 -1.402", "F 0.893 2.030 0.033", "C 1.115 -3.649 3.555", "C 1.134 -2.338 2.796", "O 0.129 -1.562 2.976", "O 2.086 -2.071 2.026", "O -1.133 4.390 -1.241", "O 0.790 3.238 -2.804", "O 0.041 0.528 1.683", "H -1.901 1.760 0.883", "H 2.517 0.312 -0.324", "H -1.468 2.630 -0.458", "H -2.380 1.251 -0.597", "H 0.581 0.105 -2.548", "H 0.632 1.189 2.076", "H -1.086 -1.352 0.798", "H -2.059 -3.190 -0.811", "H -0.300 -2.460 -2.277", "H -2.400 -1.353 -2.323", "H 1.805 -0.999 -1.014", "H 2.086 -4.158 3.503", "H 0.346 -4.302 3.108", "H 0.831 -3.481 4.605", "H -1.861 4.705 -1.796", "H -0.451 4.054 -1.877", "H 0.533 2.293 -2.523", "H 0.626 3.273 -3.758", "H 1.874 -0.893 0.627", "H 0.122 -0.394 2.248", "H -0.924 0.730 -2.460"], "saddle 6": ["N 0.405 0.931 1.362", "Si 1.410 0.139 -0.134", "N -0.096 -1.114 -0.444", "N 2.107 -1.051 1.054", "N 2.199 -0.449 -1.637", "Si 3.786 -0.085 -2.157", "F 2.618 1.329 0.119", "C -4.255 1.269 -0.773", "C -2.784 1.279 -0.442", "O -2.389 1.137 0.735", "O -1.982 1.467 -1.435", "O -2.350 -1.235 2.180", "O 0.266 -2.354 2.675", "O 0.410 1.402 -1.086", "H -0.590 -0.933 -1.322", "H 0.470 0.378 2.219", "H -0.807 -1.121 0.291", "H 0.262 -2.072 -0.495", "H 2.689 -0.596 1.760", "H -0.799 1.433 -1.202", "H 1.648 -0.998 -2.294", "H 4.098 -0.926 -3.347", "H 4.008 1.333 -2.571", "H 4.814 -0.372 -1.118", "H -0.604 1.065 1.162", "H -4.839 0.836 0.049", "H -4.439 0.721 -1.708", "H -4.581 2.311 -0.930", "H -2.833 -1.148 3.015", "H -2.464 -0.370 1.729", "H -0.593 -1.924 2.491", "H 0.928 -1.901 2.068", "H 0.788 1.855 1.575", "H 0.782 1.489 -1.977", "H 2.717 -1.726 0.591"], "intermediate 5": ["N 2.087 0.028 -0.377", "Si 0.332 0.881 -0.699", "N -1.328 1.954 -0.897", "N 0.581 0.861 -2.507", "N -0.550 -0.680 -0.680", "Si -1.245 -1.624 -1.922", "F 1.160 2.411 -0.600", "C 1.450 -2.581 3.996", "C 1.448 -1.490 2.963", "O 2.446 -1.153 2.327", "O 0.271 -0.918 2.796", "O -2.537 0.948 1.898", "O -1.521 1.650 -4.051", "O 0.104 0.993 1.091", "H -1.174 2.940 -0.668", "H 2.860 0.673 -0.562", "H -1.692 1.927 -1.856", "H -2.069 1.618 -0.277", "H 1.249 1.572 -2.807", "H 0.531 1.779 1.460", "H -0.791 -1.017 0.250", "H -1.847 -2.841 -1.313", "H -0.256 -2.072 -2.944", "H -2.326 -0.941 -2.695", "H 2.220 -0.778 -0.992", "H 1.131 -2.167 4.965", "H 2.448 -3.025 4.088", "H 0.718 -3.353 3.713", "H -2.698 1.729 2.447", "H -1.575 0.987 1.680", "H -0.738 1.297 -3.510", "H -2.123 0.896 -4.134", "H 2.201 -0.315 0.589", "H 0.289 -0.166 2.095", "H 0.944 -0.023 -2.867"], "saddle 7": ["N -0.071 -0.916 1.568", "Si -0.566 -1.159 -0.368", "N -2.157 -0.296 0.047", "N 1.236 -2.020 -0.525", "N -0.936 -1.626 -2.060", "Si -1.746 -3.028 -2.596", "F -1.149 -2.694 0.182", "C 2.286 3.626 1.333", "C 1.131 2.703 1.611", "O -0.008 3.095 1.088", "O 1.241 1.672 2.279", "O -1.985 1.674 1.634", "O 2.912 0.849 -0.719", "O 0.257 0.324 -0.790", "H -2.593 0.044 -0.813", "H 0.349 0.004 1.765", "H -2.084 0.793 0.913", "H -2.835 -0.950 0.445", "H 1.166 -3.033 -0.397", "H 1.964 -1.684 0.113", "H -0.701 -0.939 -2.772", "H -1.023 -4.303 -2.315", "H -3.113 -3.209 -2.022", "H -1.910 -2.947 -4.077", "H 0.578 -1.622 1.924", "H 3.226 3.191 1.691", "H 2.349 3.831 0.254", "H 2.105 4.587 1.841", "H -0.833 2.464 1.337", "H -2.782 2.212 1.521", "H 1.939 0.655 -0.746", "H 3.266 0.428 -1.515", "H -0.903 -0.988 2.159", "H -0.201 1.131 -0.518", "H 1.588 -1.869 -1.473"], "intermediate 6": ["N 1.159 0.390 0.904", "Si 1.109 -0.418 -0.912", "N -0.832 -0.179 -0.915", "N 3.048 -0.705 -0.669", "N 1.112 -1.321 -2.442", "Si 0.927 -3.003 -2.686", "F 0.840 -1.896 -0.037", "C -3.363 1.665 2.945", "C -2.214 1.745 1.957", "O -1.556 0.679 1.740", "O -1.956 2.845 1.396", "O 0.134 3.194 -0.270", "O -1.146 -2.052 2.005", "O 1.388 1.109 -1.619", "H -1.106 0.429 -1.691", "H 1.713 1.250 0.931", "H -1.235 0.222 -0.049", "H -1.302 -1.075 -1.067", "H 3.515 -0.116 0.027", "H 3.516 -0.524 -1.562", "H 1.230 -0.757 -3.281", "H 1.974 -3.828 -2.018", "H -0.381 -3.542 -2.212", "H 1.012 -3.279 -4.147", "H 1.567 -0.249 1.592", "H -3.867 2.633 3.068", "H -4.090 0.914 2.596", "H -2.984 1.320 3.919", "H -0.640 3.010 0.333", "H -0.157 3.921 -0.839", "H -0.454 -2.109 1.321", "H -1.392 -1.101 2.009", "H 0.218 0.633 1.269", "H 0.955 1.870 -1.175", "H 3.258 -1.676 -0.422"], "saddle 8": ["N 0.773 2.011 -0.613", "Si -0.560 0.690 -1.106", "N -1.372 2.013 -2.318", "N -1.897 -0.550 -1.743", "N 0.292 -0.635 -0.066", "Si 1.914 -1.225 -0.477", "F 0.416 0.249 -2.436", "C 1.121 1.238 4.363", "C 0.768 1.235 2.885", "O 1.603 1.702 2.059", "O -0.347 0.726 2.548", "O -1.217 -2.672 -0.101", "O 0.002 -4.733 -1.225", "O -1.591 1.208 0.143", "H -2.182 2.467 -1.884", "H 1.108 1.870 0.372", "H -1.696 1.601 -3.198", "H -0.732 2.766 -2.594", "H -1.867 -1.428 -1.173", "H -2.846 -0.175 -1.653", "H 0.267 -0.317 0.916", "H 2.840 -0.110 -0.775", "H 1.816 -2.138 -1.634", "H 2.422 -1.972 0.699", "H 0.402 2.965 -0.630", "H 1.415 0.215 4.652", "H 1.957 1.916 4.580", "H 0.245 1.511 4.969", "H 0.789 -4.344 -1.634", "H -1.607 -2.817 0.773", "H -0.458 -3.958 -0.776", "H -0.401 -1.603 -0.026", "H 1.599 2.011 -1.220", "H -1.202 1.107 1.044", "H -1.770 -0.824 -2.722"], "intermediate 7": ["N -2.179 1.220 0.684", "Si -1.006 0.558 -0.674", "N 0.102 -0.143 -2.106", "N -1.578 2.042 -1.817", "N -0.589 -0.980 0.393", "Si -1.505 -2.502 0.166", "F -2.319 -0.301 -1.351", "C 4.387 -1.256 0.009", "C 2.983 -0.712 -0.184", "O 2.079 -1.530 -0.547", "O 2.768 0.518 0.016", "O 0.361 2.195 2.671", "O -1.089 -0.020 2.846", "O 0.275 1.490 -0.071", "H 0.877 -0.712 -1.707", "H -2.106 2.234 0.811", "H -0.410 -0.737 -2.765", "H 0.555 0.592 -2.658", "H -1.170 2.929 -1.506", "H -1.311 1.936 -2.801", "H 0.422 -1.186 0.265", "H -0.895 -3.503 1.072", "H -2.912 -2.278 0.551", "H -1.373 -2.958 -1.232", "H -3.165 1.011 0.502", "H 5.087 -0.479 0.342", "H 4.365 -2.074 0.746", "H 4.743 -1.688 -0.941", "H -0.174 1.387 2.917", "H 0.395 2.108 1.695", "H -1.583 -0.506 3.520", "H -0.704 -0.697 1.427", "H -1.924 0.787 1.620", "H 1.189 1.092 -0.071", "H -2.596 2.163 -1.823"], "saddle 9": ["N -2.150 1.181 0.709", "Si -1.017 0.567 -0.624", "N 0.110 -0.130 -2.070", "N -1.566 2.036 -1.806", "N -0.554 -1.017 0.412", "Si -1.469 -2.540 0.153", "F -2.298 -0.328 -1.328", "C 4.432 -1.228 -0.079", "C 3.019 -0.699 -0.249", "O 2.104 -1.541 -0.515", "O 2.808 0.541 -0.122", "O 0.440 2.101 2.702", "O -1.419 0.123 2.864", "O 0.290 1.475 -0.023", "H 0.876 -0.718 -1.686", "H -2.059 2.188 0.862", "H -0.408 -0.701 -2.744", "H 0.575 0.611 -2.603", "H -1.136 2.920 -1.515", "H -1.324 1.910 -2.794", "H 0.460 -1.208 0.272", "H -0.864 -3.558 1.044", "H -2.878 -2.325 0.531", "H -1.313 -2.958 -1.253", "H -3.137 1.004 0.508", "H 5.152 -0.422 0.112", "H 4.453 -1.944 0.758", "H 4.729 -1.782 -0.984", "H -0.224 1.426 2.985", "H 0.440 1.978 1.726", "H -2.160 -0.152 3.421", "H -0.665 -0.755 1.416", "H -1.876 0.666 1.815", "H 1.208 1.100 -0.105", "H -2.581 2.177 -1.786"], "intermediate 8": ["N -2.161 1.158 0.611", "Si -1.013 0.597 -0.654", "N 0.158 -0.072 -2.112", "N -1.551 2.042 -1.894", "N -0.462 -0.995 0.379", "Si -1.501 -2.459 0.324", "F -2.225 -0.372 -1.389", "C 4.476 -1.157 -0.136", "C 3.057 -0.659 -0.352", "O 2.164 -1.528 -0.608", "O 2.822 0.579 -0.262", "O 0.536 1.550 2.743", "O -1.851 0.006 3.052", "O 0.293 1.516 -0.040", "H 0.909 -0.687 -1.748", "H -1.994 2.122 0.904", "H -0.363 -0.604 -2.813", "H 0.642 0.682 -2.608", "H -1.244 2.949 -1.527", "H -1.193 1.985 -2.852", "H 0.513 -1.251 0.109", "H -0.954 -3.413 1.318", "H -2.884 -2.106 0.687", "H -1.396 -3.040 -1.028", "H -3.141 1.098 0.332", "H 5.189 -0.330 -0.025", "H 4.500 -1.779 0.774", "H 4.778 -1.800 -0.977", "H -0.246 1.028 3.017", "H 0.451 1.586 1.761", "H -2.510 0.358 3.668", "H -0.372 -0.682 1.352", "H -2.065 0.427 2.153", "H 1.209 1.163 -0.182", "H -2.571 2.086 -1.974"], "saddle 10": ["N 0.594 1.259 -0.096", "Si 1.285 0.007 -1.364", "N 0.789 -1.362 -0.121", "N 2.960 0.240 -0.893", "N -1.376 -0.600 -1.751", "Si -2.072 0.307 -3.063", "F 1.534 -1.244 -2.468", "C -3.149 -0.058 2.811", "C -2.013 -0.009 1.807", "O -2.088 0.784 0.827", "O -1.014 -0.772 2.013", "O 1.312 0.457 2.762", "O 3.463 -0.943 1.623", "O 0.865 1.116 -2.564", "H 0.078 -1.113 0.603", "H 0.715 2.218 -0.433", "H 1.626 -1.651 0.402", "H 0.448 -2.196 -0.603", "H 3.232 1.210 -0.728", "H 3.377 -0.518 0.728", "H -1.775 -0.354 -0.838", "H -2.087 1.739 -2.690", "H -1.281 0.089 -4.297", "H -3.476 -0.096 -3.368", "H 1.064 1.196 0.819", "H -4.027 0.502 2.463", "H -3.427 -1.103 3.017", "H -2.798 0.379 3.760", "H 0.448 0.003 2.611", "H 1.247 0.863 3.639", "H 2.769 -0.492 2.149", "H -1.425 -1.615 -1.860", "H -0.420 1.135 0.116", "H 0.987 0.779 -3.463", "H 3.634 -0.156 -1.550"]}, "run_times": ["search by a learned potential (OrbMol-v2) plus a model of solvation (35 atoms): 776 s on 32 vCPUs (AMD EPYC).", "convergence of saddles, with the descents to their ends, by B3LYP-D4 in C-PCM water, in PySCF, 14 runs (35 atoms): 508 to 3,660 s each on 16 vCPUs (AMD EPYC, Intel Xeon).", "relaxation of the lowest candidates by B3LYP-D4 in C-PCM water, in PySCF, 14 runs (35 atoms): 48 to 928 s each on 16 vCPUs (AMD EPYC, Intel Xeon).", "vibrations by B3LYP-D4 in C-PCM water, in PySCF, 20 runs (35 atoms): 855 to 1,983 s each on 32 vCPUs (AMD EPYC, Intel Xeon).", "search by a learned potential (OrbMol-v2) plus a model of solvation, 3 runs (11 to 19 atoms): 122 to 799 s each on 16 vCPUs (AMD EPYC).", "relaxation of the lowest candidates by B3LYP-D4 in C-PCM water, in PySCF, 5 runs (2 to 19 atoms): 12 to 205 s each on 4 vCPUs (AMD EPYC, Intel Xeon).", "vibrations by B3LYP-D4 in C-PCM water, in PySCF, 2 runs (16 to 19 atoms): 174 to 214 s each on 16 vCPUs (AMD EPYC, Intel Xeon).", "search by a learned potential (OrbMol-v2) plus a model of solvation, 2 runs (2 to 7 atoms): 11 to 22 s each on 4 vCPUs (AMD EPYC).", "vibrations by B3LYP-D4 in C-PCM water, in PySCF, 3 runs (2 to 11 atoms): 7 to 154 s each on 4 vCPUs (AMD EPYC).", "def2-TZVPD single points in PySCF, in four functionals in SMD water, and in ωB97M-V also in C-PCM and a vacuum, 20 runs (35 atoms): 761 to 1,164 s each on 8 vCPUs (AMD EPYC, Intel Xeon).", "def2-TZVPD single points in PySCF, in four functionals in SMD water, and in ωB97M-V also in C-PCM and a vacuum, 5 runs (2 to 19 atoms): 11 to 358 s each on 4 vCPUs (AMD EPYC)."]}